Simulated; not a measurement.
{"formula": "YTaO4", "space_group": "C2/c", "property": "point defect", "of": {"defect": "interstitial H"}, "method": {"name": "r²SCAN supercell at one k-point, searched from several starting structures in PBEsol, corrected for its size, and set against HSE06's band edges", "program": "VASP 6.6.1, with our DFT code for the band edges and the permittivity, and pydefect 0.10.1 for the correction", "known_error": "Hydrogen's levels were 0.07 eV from measured ones on average in eight semiconductors, though in wide gaps it came out deep where a shallow state is also seen; formation energies were 0.5 eV off for Schottky and Frenkel pairs, nearly all in halides, and a like calculation of neutral oxygen vacancies was 0.8 eV off."}, "notes": ["Charges from +1 to −1 were calculated, in a supercell of 60 atoms whose images lie 9.8 Å apart. There, at one mean-value k-point, away from Γ, VASP relaxed twelve defect structures with PBEsol, and then, with r²SCAN, the best at each charge that the defect held. A relaxation stops, often at its first step in the second functional, once it is predicted to gain under 4 meV more in the first or 8 meV in the second, and that gain is counted. One that runs out of steps may have up to 50 meV left. The size correction (after Kumagai and Oba) uses a static permittivity of 13 to 29 by axis.", "Only its likeliest places were calculated, so a lower one may have been missed. Only the nearest neighbours are listed, so longer bonds may be left out. In such a compound of Ta, HSE06's gap may be too wide as well as too narrow, and the levels' depths err with it. The edges' error also passes into the formation energies of charged states, and of those with a shallow or localised carrier.", "The remaining notes are on the crystal's structure and ground state.", "In a wide-gap oxide of Ti, V, Nb, Ta, Mo or W, the gap in r²SCAN is typically 0 to 15% below the measured edge of absorption, by our tests."], "caution": "Some of these results are doubtful; see the notes after them.", "structure": {"cell": {"a": 6.99, "b": 10.966, "c": 5.06, "beta": 130.65}, "sites": [["Y", "4e", 0, 0.1314, 0.25], ["Ta", "4e", 0, 0.6018, 0.25], ["O", "8f", 0.1575, 0.2903, 0.6607], ["O", "8f", 0.2426, 0.4686, 0.2118]], "relaxed_in": "r²SCAN", "starting_structure": "a calculated one from the Materials Project"}, "values": {"host_band_gap_eV": 5.71, "stable_charges": [1, -1], "transition_levels": [{"charges": "+1/-1", "above_valence_band_eV": 4.05, "below_conduction_band_eV": 1.66}], "formation_energy_with_fermi_level_at_valence_band_top_eV": {"+1": -1.98, "-1": 6.13}, "formation_energy_with_fermi_level_in_mid_gap_eV": 0.88, "growth_for_these_energies": {"favours_the_defect": "most", "chemical_potentials_from_elements_at_0_K_eV": {"H": -0.71}, "in_equilibrium_with": ["H₂ gas at 1000 K and 1 bar"]}}, "ground_state": {"method": "r²SCAN", "program": "our DFT code", "energy_above_hull_meV_per_atom": 0, "magnetic_order": "none"}, "notes_on_the_results": {"notes": ["Aligned by the mean electrostatic potential, HSE06's valence-band top lies 0.72 eV below r²SCAN's, and its conduction-band bottom 0.36 eV above r²SCAN's, whose gap is 4.63 eV with the supercell's settings. These values leave out spin–orbit coupling, which hardly changes the ground state's gap. Unless it is said below, a deep level stays put while those edges move, so its depth changes by that edge's shift.", "The level (+1/−1) takes more than one electron at once (negative U), and there the charge 0 lies 0.52 eV higher with its electron self-trapped (and its self-interaction taken out).", "At a charge of +1, it has 1 O at 1.02 Å. At a charge of −1, it has 1 Ta at 1.80 Å, 2 O at 2.13 Å and 1 Y at 2.16 Å.", "These further numbers aren't settled. The distortion that traps the electron costs 1.01 eV, so that its light would peak at 3.56 eV.", "With the Fermi level at the valence-band top, the formation energy is 2.59 eV at a charge of 0. By these runs that charge is never stable.", "H₂ is taken as no richer than at 1000 K and 1 bar, and all else is at 0 K. Steam and hydrogen's other gaseous compounds are counted only as solids at 0 K, so in a crystal that hydrogen reduces easily the true formation energy is higher. With the Fermi level less than 1.98 eV above the valence-band top its energy is below zero, so it would form until it had pushed the Fermi level back.", "Another form of this crystal is 4 meV per atom lower, so this one may be unstable to a distortion that this supercell can't hold."]}, "run_times": {"this_property": ["Our DFT code, r²SCAN single point (12 atoms, 75 k-points): 8 s on 4 vCPUs (AMD EPYC).", "Our DFT code, HSE06 single point with band energies (12 atoms, 45 k-points, bands at 4 k-points): 39 s on 16 vCPUs (AMD EPYC).", "Our DFT code, r²SCAN single point with band energies (12 atoms, 147 k-points, bands at 4 k-points): 11 s on 4 vCPUs (AMD EPYC).", "Our DFT code, r²SCAN DFPT Γ-point phonons, permittivity and Born charges with their ground state (12 atoms, 75 k-points, further k-points of its own for the field's response): 18 s on 16 vCPUs (AMD EPYC).", "pydefect, finite-size charge corrections, 19 runs: 2 to 3 s each on 4 vCPUs (AMD EPYC), summing to 48 s.", "Its runs, timed or not, include those on the perfect crystal, and any on an element, but not those behind its hull of competing phases."]}}